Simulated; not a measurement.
{"property": "capture of carriers at a defect's level", "host": "β-Si₃N₄", "formula": "Si3N4", "space_group": "P6_3/m", "defect": "Se on a site of N", "symbol": "Se_N", "level": "(+1/0)", "lies_on": "site 1 of N's 2 kinds (3 Si at a mean 1.73 Å in the crystal)", "method": "Every value is calculated by DFT, and not measured, in our plane-wave PAW DFT code. Each is under its method's name: the screened hybrid HSE06; DD-r²SCAN, which is r²SCAN with a share of 1/ε∞ = 0.248 of unscreened exact exchange; the middle-range hybrid HISS; or plain r²SCAN, whose gap is too narrow. The cell has 168 sites, on r²SCAN's lattice, with one mean-value k-point and smooth cutoffs centred on 480 eV (HSE06 and HISS) and 510 eV (DD-r²SCAN and r²SCAN). Each charge's start came from a search of many sites, shapes and spins in r²SCAN and HSE06. HSE06 relaxed those starts. To find two states that a downhill path joins, one charge's structure is then given the other charge and relaxed. Each method relaxed both states at those spins, and followed each along the line through the minima, with closed shells kept unpolarised. Lower electronic states were searched for at both minima's structures, and not at the other points. The points take a looser SCF tolerance than the default, which moved a test's energy by under 0.2 meV. Where the carrier leaves its orbital on the defect, the difference of the two curves is extended as a straight line. Levels have Kumagai and Oba's correction (Phys. Rev. B 89, 195205), and count from that method's own band edges. The ions beyond the cell are added, as a second vibration that a point charge displaces, to the relaxation energies, Huang–Rhys factors, light, barriers and cross-sections. Cross-sections follow Alkauskas, Yan and Van de Walle (Phys. Rev. B 90, 075202), on each method's anharmonic curves. All take HSE06's electron–phonon coupling with the bands within 26 meV of the edge, uncorrected for the cell's charge, and a point charge's Sommerfeld factor at HSE06's harmonic mean mass. That analysis is by our own code. There is no spin–orbit coupling, dispersion term, vibrational entropy or narrowing of the gap by vibrations.", "lab_check": {"result": "This kind missed most of the marks that were set before it was compared with measurements. Only its levels passed. The figures are HSE06's, mostly for Si, Ge and GaN, and no gate oxide or silicon nitride was checked.", "levels": "Passed in HSE06 and DD-r²SCAN, and missed in the other two. 55 of 57 were found, and missed by 0.13 eV on average (10% of the gap), and by up to 0.67. DD-r²SCAN's missed by 0.13, HISS's by 0.18 and r²SCAN's by 0.28. Differences within a host missed by 0.14 eV, which is 90% of their mean size, though those over 0.2 eV had the right sign in 93% of pairs. The only three in oxides (Ga₂O₃ and ZnO) were all about 0.4 eV too shallow (34 to 71% of their depth). HSE06's gaps of GaN and AlN are 8% too narrow, and the other hybrids' 5 to 16% too wide. Oxides' gaps may be further off.", "relaxation_energies": "Missed. 20 were too large by 0.17 eV on average (53% of the measured mean), as an offset and not a factor, and the other hybrids' were larger still. In GaN about 0.07 eV of that comes from how the measured ones are defined. Changes within a host were good to 28%, and those over 0.1 eV had the right sign in 96% of pairs. Ten phonon energies were 37% too low, largely as they leave out the ions beyond the cell.", "light": "Missed. All 16 energies were too low, by 0.45 eV on average (17%; DD-r²SCAN's missed by 12% and HISS's by 11%) and by up to 1.3 in ZnO, though changes over 0.2 eV within a host all had the right sign. Ten widths in GaN were within 11% on average, but their order was unreliable.", "cross_sections": "Missed badly. 30 of 44 got a value. The 16 that release under three times their relaxation energy were off by a median factor of 10, and by up to 10⁵. The other 14 were off by a median factor of about 6,000, and by up to 10¹⁰ or more, nearly all too low, as were all 7 at attractive centres.", "barriers": "Missed. The cross-sections' own had a value for only 11, which missed by 0.02 eV on average, or as much as their size. Of the 16 classical barriers on the curves, 8 were under 0.1 eV, and the rest were 0.12 to 2.3 eV. So a high barrier or a small cross-section here doesn't show that the real capture is slow."}, "known_error": "A random sample, of 69 levels of 25 defects, was repeated in HSE06 in a cell about twice as large, at one k-point. In gaps over 2 eV the levels moved by 0.3% of the gap on average, the relaxation energies by 1.5% of their mean and the barriers by 5% of theirs. In narrower gaps those were 1.3%, 7% and 27%, the last mostly in a few cases. Cross-sections typically moved under twofold, but at worst by over 10⁵ (in Ge). By the later, fuller set of those repeats, about one in nine distances between the minima, and one in seven Huang–Rhys factors, moved by 10% or more. Searching 26 crossings in all coordinates changed their barriers by about 20% of their mean, and lowered 5 by over 0.1 eV. In a small cell, VASP's HSE06 repeated 172 sums of the two relaxation energies to 0.3% of their mean in the wider gaps, and to 0.5% in the narrower. In one more it ended in another electronic state, and was 55% higher. A barrier that rests on an extended curve is rough. Searching 47 defects again, with three times the random moves, found a state that was over 0.1 eV lower at 5 of their 154 stable charges (3%), all in oxides.", "definitions": "Q is the mass-weighted distance along the straight line from the higher charge's minimum (x = 0) to the lower's (x = 1). A charge's relaxation energy is its energy at the other's structure above its own minimum. Its phonon energy is from the cell's curvature along Q about that minimum, and its Huang–Rhys factor counts the phonons in its relaxation. A barrier on the curves is the least classical energy at which the two states meet, with the carrier at its band's edge. Tunnelling or a crossing off the line can make a real activation energy far lower, and a repulsive centre's field adds to it. Marcus's is (released − λ)²/4λ, for the mean relaxation energy λ, where the two are within twofold. A capture is inverted if it releases more than the final charge's relaxation energy. Light's energies are vertical ones, between the level and that band's edge. They're given where they lie in the gap and both charges keep the carrier on the defect, and don't show that it glows. A width is at half height, for a Gaussian. It takes one vibration along the line for all those in the cell, and so is narrower than they would give wherever soft and stiff ones both take part. A cross-section is for direct capture by many phonons alone, into one final structure, and is the coefficient over √(3kT/m), with the density-of-states mass. It leaves out capture through excited or hydrogen-like states, other vibrations, Auger capture and light, so a real one can be far larger. The carrier is taken to be in its band, though many oxides trap holes by themselves. A host's atom between the sites, with an empty site beside it, has sometimes just swung aside by about 1 Å, with its bonds whole. A small v is a vacancy.", "notes_with_values_in_HSE06_unless_they_name_another_method": ["Some of these results are doubtful; see the notes after them."], "band_gap_eV": {"HSE06": 5.77, "DD-r²SCAN": 6.95, "HISS": 6.62, "r²SCAN": 4.99}, "level_above_valence_band_eV": {"HSE06": 3.91, "DD-r²SCAN": 4.47, "HISS": 4.54, "r²SCAN": 3.21}, "distance_between_the_minima_u½Å": {"HSE06": 5.08, "DD-r²SCAN": 4.86, "HISS": 4.82, "r²SCAN": 5.1}, "longest_move_of_an_atom_Å": {"HSE06": 0.8, "DD-r²SCAN": 0.78, "HISS": 0.77, "r²SCAN": 0.81}, "part_of_each_relaxation_energy_from_ions_beyond_the_cell_eV": 0.21, "states": [{"charge": 1, "net_spin_μB": 0, "structure_in_HSE06": "One Se lies on a 3-fold site of N, with 3 Si at 2.18 Å.", "relaxation_energy_eV": {"HSE06": 2.53, "DD-r²SCAN": 2.62, "HISS": 2.69, "r²SCAN": 2.46}, "phonon_energy_meV": {"HSE06": 40, "DD-r²SCAN": 41, "HISS": 42, "r²SCAN": 40}, "Huang_Rhys_factor": {"HSE06": 60.0, "DD-r²SCAN": 60.0, "HISS": 61.0, "r²SCAN": 58.0}}, {"charge": 0, "net_spin_μB": 1, "structure_in_HSE06": "One Si lies between the sites, with 3 N at 1.74 to 1.76 Å and 1 Se at 2.75 Å. One Se lies on a 3-fold site of N, with 3 Si at 2.15 to 2.75 Å and 1 N at 2.75 Å. A 4-fold site of Si is empty, 1.27 Å from the Si and 1.48 Å from the Se. Those two atoms are 2.75 Å apart.", "relaxation_is_a_rough_one_from_an_extended_curve_in": "HSE06, DD-r²SCAN, HISS and r²SCAN", "relaxation_energy_eV": {"HSE06": 2.04, "DD-r²SCAN": 2.2, "HISS": 2.21, "r²SCAN": 2.15}, "phonon_energy_meV": {"HSE06": 33, "DD-r²SCAN": 34, "HISS": 35, "r²SCAN": 33}, "Huang_Rhys_factor": {"HSE06": 57.0, "DD-r²SCAN": 60.0, "HISS": 59.0, "r²SCAN": 61.0}}], "electron_capture": {"reaction": "Se_N(+1) + e⁻ → Se_N(0)", "centre": "attractive", "energy_released_eV": {"HSE06": 1.85, "DD-r²SCAN": 2.48, "HISS": 2.08, "r²SCAN": 1.78}, "barrier_rests_on_an_extended_curve_in": "HSE06, DD-r²SCAN, HISS and r²SCAN", "barrier_on_the_curves_eV": {"HSE06": 0.01, "DD-r²SCAN": 0.02, "HISS": 0.0, "r²SCAN": 0.03}, "Marcus's_barrier_eV": {"HSE06": 0.02, "DD-r²SCAN": 0.0, "HISS": 0.01, "r²SCAN": 0.03}, "absorbed_light_that_frees_the_carrier_eV": {"HSE06": 4.38, "DD-r²SCAN": 5.1, "HISS": 4.78, "r²SCAN": 4.24}, "doubts_on_the_cross_section": "A value over 6.0e-14 cm² passes what s-wave scattering allows at 300 K, so it only shows that the capture is very fast.", "direct_multiphonon_cross_section_at_300_K_cm²": {"HSE06": 5.6e-13, "DD-r²SCAN": 3.5e-13, "HISS": 5.5e-13, "r²SCAN": 2.6e-13}, "its_range_among_the_hybrids_in_decades": 0.2, "in_HSE06": {"coupling_eV_per_u½Å": 0.032, "coupling_taken_at": "Se_N(0)", "Sommerfeld_factor_at_300_K": 14.0, "coefficient_at_300_K_cm³_per_s": 7.8e-06, "cross_section_cm²": {"150 K": 1.2e-12, "450 K": 3.4e-13}, "its_activation_energy_near_300_K_eV": -0.03}}, "hole_capture": {"reaction": "Se_N(0) + h⁺ → Se_N(+1)", "centre": "neutral", "energy_released_eV": {"HSE06": 3.91, "DD-r²SCAN": 4.47, "HISS": 4.54, "r²SCAN": 3.21}, "Marcus's_barrier_eV": {"HSE06": 0.29, "DD-r²SCAN": 0.44, "HISS": 0.45, "r²SCAN": 0.09}, "emitted_light_eV": {"HSE06": 1.38, "DD-r²SCAN": 1.85, "HISS": 1.85, "r²SCAN": 0.75}, "its_width_at_0_K_eV": {"HSE06": 0.58, "DD-r²SCAN": 0.6, "HISS": 0.62, "r²SCAN": 0.55}, "doubts_on_the_cross_section": "In r²SCAN the curves cross close to the minimum at which the coupling was taken, where a coupling that is linear in the move vanishes, so the cross-section may be off tenfold or more, mostly by being too small.", "direct_multiphonon_cross_section_at_300_K_cm²": {"HSE06": 8.1e-20, "DD-r²SCAN": 3.7e-22, "HISS": 7.5e-22, "r²SCAN": 1.9e-17}, "its_range_among_the_hybrids_in_decades": 2.3, "in_HSE06": {"coupling_eV_per_u½Å": 0.031, "coupling_taken_at": "Se_N(0)", "Sommerfeld_factor_at_300_K": 1.0, "coefficient_at_300_K_cm³_per_s": 9.4e-13, "cross_section_cm²": {"150 K": 2.7e-20, "450 K": 2.6e-19}, "its_activation_energy_near_300_K_eV": 0.06}}, "agreement_between_methods": {"the_level_lies": {"in the gap's upper half": "HSE06, DD-r²SCAN, HISS and r²SCAN"}, "the_lower_barrier_on_the_curves_is": {"the electron's": "HSE06, DD-r²SCAN, HISS and r²SCAN"}, "the_electron's_capture_is": {"not inverted": "HSE06, HISS and r²SCAN", "inverted": "DD-r²SCAN"}, "the_hole's_capture_is": {"inverted": "HSE06, DD-r²SCAN, HISS and r²SCAN"}, "range_of_λ_among_the_hybrids_as_percent_of_its_mean": 7}, "atoms_in_HSE06": {"orbital_that_takes_the_carrier": "By Löwdin's projections at x = 0.43 and one k-point, which can make like atoms differ, it has 58% on Si3 (mostly p), 7% on N1 (mostly p), 5% on N4 (mostly p) and 6% on N3 (mostly p), and 3% on the half of the atoms that is furthest from the defect.", "bonds_and_near_distances_that_change_most_Å_from_+1_to_0": ["Si3–Se1 2.182 → 2.747", "N3–Si3 1.700 → 1.765", "N4–Si3 1.700 → 1.765", "N1–Si3 1.689 → 1.743", "Si2–Se1 2.181 → 2.145", "Si2–N2 1.689 → 1.716"], "columns": "atom | place at x = 0, in Å from the defect's middle | move to x = 1, in Å | moments at x = 0 and 1, in μB | Bader charges likewise", "nearest_atoms": ["Se1 | 0.00 0.00 0.00 | 0.22 0.08 0.00 | 0.00 0.00 | -1.49 -1.38", "Si1 | -1.76 1.28 0.00 | 0.12 -0.11 0.00 | 0.00 0.00 | 3.12 3.08", "Si2 | -0.23 -2.17 0.00 | -0.01 0.15 0.00 | 0.00 0.00 | 3.12 3.08", "Si3 | 1.99 0.89 0.00 | 0.69 0.42 0.00 | 0.00 0.52 | 3.12 2.39", "N1 | 1.52 2.51 0.00 | -0.08 0.03 0.00 | 0.00 0.08 | -2.39 -2.40", "N2 | 1.42 -2.57 0.00 | -0.04 -0.03 0.00 | 0.00 0.00 | -2.39 -2.40", "N3 | 2.57 0.31 -1.49 | 0.06 0.06 -0.01 | 0.00 0.06 | -2.39 -2.39", "N4 | 2.57 0.31 1.49 | 0.06 0.06 0.00 | 0.00 0.06 | -2.39 -2.39", "N5 | 4.86 -0.01 0.00 | 0.01 -0.06 0.00 | 0.00 0.05 | -2.39 -2.38"]}, "curves_in_HSE06": {"columns": "x | Q in u½Å | the cell's energy in eV above its own minimum, of Se_N(+1) | of Se_N(0). Brackets mark a point that the curve leaves out, as one charge's electrons are changing their state there or before it, and a dash one that wasn't obtained.", "points": ["-0.60 | -3.05 | 2.632 | –", "-0.46 | -2.35 | 1.431 | –", "-0.32 | -1.63 | 0.632 | –", "-0.19 | -0.95 | 0.193 | (1.825)", "0.00 | 0.00 | 0.000 | (1.733)", "0.14 | 0.73 | 0.088 | 1.446", "0.29 | 1.45 | 0.311 | 1.125", "0.43 | 2.18 | 0.620 | 0.802", "0.57 | 2.90 | 0.983 | 0.499", "0.71 | 3.63 | 1.385 | 0.243", "0.86 | 4.36 | 1.829 | 0.066", "1.00 | 5.08 | 2.325 | 0.000", "1.21 | 6.16 | 3.184 | 0.165", "1.40 | 7.12 | 4.045 | 0.607", "1.61 | 8.16 | (5.058) | 1.387", "1.84 | 9.33 | (6.298) | 2.560"]}, "host_crystal": {"primitive_cell_Å": ["0.0000 0.0000 -2.9061", "3.8027 -6.5865 0.0000", "-7.6055 0.0000 0.0000"], "supercell_matrix": [[0, 2, 1], [0, 1, -1], [-4, -1, 0]], "nearest_image_Å": 13.2, "means_over_directions_in_r²SCAN": {"optical_permittivity": 4.02, "static_permittivity": 7.75, "mean_longitudinal_optical_phonon_meV": 130}, "masses_of_one_band_and_valley_in_HSE06": {"electron": {"density_of_states": 0.71, "harmonic_mean": 0.47}, "hole": {"density_of_states": 1.0, "harmonic_mean": 0.96}}}, "notes_on_the_results": {"notes_with_values_in_HSE06_unless_they_name_another_method": ["This Se_N(+1) lies 0.19 eV above the lowest that was found at that charge, which lies on site 2 of N's 2 kinds (3 Si at a mean 1.74 Å in the crystal). The level between the two charges' lowest states, which needs a change of site, is at 4.10 eV from the valence band's edge.", "Se_N(0) is never the lowest charge (a negative U), by at least 0.27 eV: +1 and -1 are equal at 3.83 eV from the valence band's edge, though their lowest states and its own aren't all on one kind of site.", "In HSE06, DD-r²SCAN, HISS and r²SCAN an atom moves by over 0.6 Å, so one straight vibration describes the change only roughly."]}, "run_times": ["HSE06 relaxation and search for lower electronic states in our DFT code, 4 runs (168 atoms): 17 to 25 s each on one H200.", "HSE06 in our DFT code: both charges' relaxations, the points of both curves, and the searches for lower electronic states (168 atoms): 152 s on one H200.", "HSE06 relaxation of the perfect supercell, and band edges in the primitive cell, in our DFT code (168 atoms): 27 s on one H200.", "HSE06 electron–phonon couplings with the band edges in our DFT code (168 atoms): 82 s on one H200.", "DD-r²SCAN in our DFT code: both charges' relaxations, the points of both curves, and the searches for lower electronic states (168 atoms): 257 s on one H200.", "DD-r²SCAN relaxation of the perfect supercell, and band edges in the primitive cell, in our DFT code (168 atoms): 17 s on one H200.", "HISS in our DFT code: both charges' relaxations, the points of both curves, and the searches for lower electronic states (168 atoms): 192 s on one H200.", "HISS relaxation of the perfect supercell, and band edges in the primitive cell, in our DFT code (168 atoms): 37 s on one H200.", "r²SCAN in our DFT code: both charges' relaxations, the points of both curves, and the searches for lower electronic states (168 atoms): 502 s on 32 vCPUs (AMD EPYC).", "r²SCAN relaxation of the perfect supercell, and band edges in the primitive cell, in our DFT code (168 atoms): 12 s on 32 vCPUs (AMD EPYC)."]}